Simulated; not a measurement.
{"formula": "CaPd7Te2", "space_group": "I4/mmm", "property": "orbital make-up of the electronic states", "method": {"name": "r²SCAN, with Löwdin's projections of the states", "program": "our DFT code", "known_error": "In our tests on 61 crystals, our DFT code and VASP agreed within 0.05 eV on a centre and 1 point on a share nine times in ten, but another choice of orbitals often changes a share by 10 to 60% of itself, and typically moves a centre by 0.1 eV, or by 0.3 for an early metal's d and 0.7 for a metal's p."}, "notes": ["Our DFT code projects the states on free atoms' orbitals, made orthogonal by Löwdin's method, and our own script averages over energy, so counts and shares are approximate.", "A shell's centre is the mean energy of the middle 80% of its filled states, over all its element's atoms, and its marks are the means around their 10% and 90% points. Its count includes its share of the bonds, so a formally empty shell has one too.", "Energies are from the Fermi level, and states are counted down to −12 eV, or −17 for Te 5s and Te 5p. A shell may have gaps between its marks, so its centre is a mean and needn't be a level. Weight in a distant band can pull a mark far out, and the centre too.", "Densities of states are of both spins, and are converged to about 5%, except beside narrow peaks and in dips. Those at the Fermi level are averaged over about 0.1 eV, so beside a steep edge they take in its tail.", "The rest of the states lies in shells that aren't named, such as most elements' outer s, or in no orbital, as between the atoms. Most metals' empty p shells aren't projected on, so their neighbours' counts and shares take in part of that weight.", "The empty d shell of Ca is projected on for the shares, and not for the counts.", "The d shell of Ca is wide enough to take in part of the neighbours' states, so its weight at the Fermi level can be too high.", "These states are calculated without spin–orbit coupling, which would split Te 5p."], "structure": {"cell": {"a": 4.211, "c": 21.193}, "sites": [["Ca", "2a", 0, 0, 0], ["Pd", "2b", 0, 0, 0.5], ["Pd", "4d", 0, 0.5, 0.25], ["Pd", "8g", 0, 0.5, 0.0949], ["Te", "4e", 0, 0, 0.3299]], "relaxed_in": "r²SCAN", "starting_structure": "a calculated one from the Alexandria database"}, "values": {"filled_shells": {"Pd 4d": {"electrons_per_atom": 9.4, "centre_eV": -2.8, "lower_mark_eV": -4.5, "upper_mark_eV": -1.4}, "Te 5s": {"electrons_per_atom": 1.7, "centre_eV": -12.92, "lower_mark_eV": -13.4, "upper_mark_eV": -6.5}, "Te 5p": {"electrons_per_atom": 4.0, "centre_eV": -5.02, "lower_mark_eV": -6.5, "upper_mark_eV": -0.9}}, "states_at_the_fermi_level_per_eV_per_atom": 0.5, "mean_states_per_eV_per_atom_in_ranges_from_the_fermi_level": {"−1.5 to 0 eV": 0.63, "−0.3 to 0 eV": 0.54, "0 to 0.3 eV": 0.51, "0 to 1.5 eV": 0.34}, "shares_at_the_fermi_level_percent": {"Pd 4d": 49, "Te 5p": 26, "Ca 3d": 3, "Te 5s": 2, "the rest": 20}, "states_at_the_fermi_level_per_eV_per_atom_of_its_element": {"Ca 3d": 0.16, "Pd 4d": 0.34, "Te 5s": 0.047, "Te 5p": 0.65}}, "ground_state": {"method": "r²SCAN", "program": "our DFT code", "energy_above_hull_meV_per_atom": 116, "magnetic_order": "none"}, "notes_on_the_results": {"notes": ["Within 1.5 eV of the Fermi level the density of states, per eV and atom and averaged over about 0.1 eV, is highest (1.07) at −1.20 eV. Within 1.5 eV of the Fermi level it is lowest (0.23) at +0.75 eV."]}, "run_times": {"this_property": ["Our DFT code, r²SCAN single point with density of states, 2 runs (10 atoms, 9×9×9 k-mesh, 16×16×16 k-mesh for the density of states): 51 to 66 s each on 16 vCPUs (Intel Xeon).", "Of these, the runs added for the analysis of the shells (methods run: r²SCAN) used 14 vCPU-minutes.", "Of these, the runs added for the analysis of the Fermi level (methods run: r²SCAN) used 18 vCPU-minutes.", "A calculation may also rest on runs that weren't added for it."]}}